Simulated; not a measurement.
{"formula": "CaAu8Al4", "space_group": "I4/mmm", "property": "relaxed structure and formation energy", "method": {"name": "r²SCAN", "program": "our DFT code", "known_error": "On alloys and other crystals with few anions or none in our tests, it missed measured formation enthalpies by 0.05 eV per atom and volumes by 1.5% on average. Its competing phases and elements may have used any of our builds. Put on one zero, their energies agreed within 0.13 meV per atom in nine of ten, but about one magnetic run in fifty ended in another state."}, "notes": ["A learned potential took the relaxation's first steps, and DFT finished it. No distortion of lower symmetry was looked for, except any that an order of spins or orbitals brings, so the crystal may be unstable against one.", "The values with spin–orbit coupling rest on a further run, with no atom moved. All the others leave it out. In our tests on six compounds, our DFT code and VASP differed by 0.01 eV per atom on average in the coupling's effect on the formation energy.", "The hull is built from a list of measured and predicted phases of these elements, in the same method. Most of those were relaxed by a learned potential and then loosely by DFT, which in a few left the potential's cell as it was.", "In our tests the cohesive energies of 22 transition metals missed by 0.4 eV per atom on average, and a compound carries its elements' errors in proportion.", "The states at the Fermi level are averaged over about 0.1 eV.", "A label such as Au1 counts that element's sites, in the structure's order.", "The formation energy is relative to fcc Ca, fcc Au and fcc Al.", "Our list of phases has no other structure of this formula, so none was compared."], "values": {"formation_energy_eV_per_atom": -0.479, "energy_above_hull_meV_per_atom": 15, "cohesive_energy_eV_per_atom": 3.85, "band_gap_eV": 0.0, "states_at_fermi_level_per_eV_per_atom": 0.29, "unenhanced_sommerfeld_coefficient_mJ_per_K2_per_mol_of_atoms": 0.69, "density_g_per_cm3": 12.44, "volume_Å3_per_atom": 17.69, "magnetic_order": "none", "formation_energy_with_spin_orbit_eV_per_atom": -0.493, "band_gap_with_spin_orbit_eV": 0.0, "states_at_fermi_level_with_spin_orbit_per_eV_per_atom": 0.3, "dimensions_of_bonding": 3, "is_polar": false, "nearest_neighbours_Å": {"Au–Al": 2.68, "Ca–Au": 2.94}, "neighbours": {"Ca": "12 Au (4 at 2.94 and 8 at 3.44 Å)", "Au1": "4 Al at 2.75 Å, 5 Au (2 at 2.94, 2 at 2.99 and 1 at 3.20 Å) and 1 Ca at 2.94 Å", "Au2": "4 Al at 2.68 Å, 6 Au (2 at 2.85, 2 at 2.94 and 2 at 2.99 Å) and 2 Ca at 3.44 Å [distorted icosahedron]", "Al": "8 Au (4 at 2.68 and 4 at 2.75 Å) and 2 Al at 2.79 Å"}, "shortest_distances_of_other_pairs_Å": {"Ca–Al": 3.5}, "lowest_mixture_of_other_formulas": [{"formula": "Ca2Au9Al3", "space_group": "C2/c", "share_of_atoms": 0.538, "formation_energy_eV_per_atom": -0.598, "structure_is_from": "Alexandria"}, {"formula": "Au7Al4", "space_group": "P2_1/m", "share_of_atoms": 0.381, "formation_energy_eV_per_atom": -0.349, "structure_is_from": "our own calculations"}, {"formula": "AuAl2", "space_group": "Fm-3m", "share_of_atoms": 0.081, "formation_energy_eV_per_atom": -0.483, "structure_is_from": "the Materials Project"}], "energy_above_that_mixture_meV_per_atom": 15}, "structure": {"cell": {"a": 9.081, "c": 5.579}, "sites": [["Ca", "2a", 0, 0, 0], ["Au", "8i", 0.3239, 0, 0], ["Au", "8j", 0.2777, 0.5, 0], ["Al", "8f", 0.25, 0.25, 0.25]], "relaxed_in": "r²SCAN", "before_relaxation": {"source": "a calculated one from the Open Quantum Materials Database", "space_group": "I4/mmm", "cell": {"a": 9.168, "c": 5.617}, "sites": [["Ca", "2a", 0, 0, 0], ["Au", "8i", 0.3252, 0, 0], ["Au", "8j", 0.2792, 0.5, 0], ["Al", "8f", 0.25, 0.25, 0.25]]}}, "notes_on_the_results": {"notes": ["The relaxed crystal is itself among the listed phases, one from OQMD.", "No lower state came from starting with parallel spins."]}, "run_times": {"relaxation_and_ground_state": ["The learned potential PET-MAD, first guess at the structure, which DFT may not use (13 atoms): 12 s on 4 vCPUs (AMD EPYC).", "Our DFT code, r²SCAN single point, 5 runs (13 atoms): from 11 s (160 k-points, light settings) to 22 s (160 k-points, spin-polarised, light settings) on 4 vCPUs (AMD EPYC), summing to 84 s.", "Our DFT code, r²SCAN relaxation (13 atoms, 160 k-points, 5 steps): 10 s on 16 vCPUs (AMD EPYC).", "Our DFT code, r²SCAN single point with band energies (13 atoms, 180 k-points, bands at 139 k-points): 11 s on 16 vCPUs (AMD EPYC).", "Our DFT code, r²SCAN single point with density of states (13 atoms, 6×6×6 k-mesh, 12×12×12 k-mesh for the density of states): 10 s on 16 vCPUs (AMD EPYC).", "Our DFT code, r²SCAN+SOC single point with density of states (13 atoms, 6×6×6 k-mesh, 12×12×12 k-mesh for the density of states): 44 s on 16 vCPUs (AMD EPYC).", "Together these used 26 vCPU-minutes."]}}